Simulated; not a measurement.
{"formula": "K2CaNiF6", "space_group": "Fm-3m", "property": "orbital make-up of the electronic states", "method": {"name": "r²SCAN+U (U = 2.4 eV on Ni), with Löwdin's projections of the states", "program": "our DFT code", "known_error": "In our tests on eleven compounds of Cr to Ni, VASP's U, which acts on other orbitals than our DFT code's, gave the d states 1 to 9 points more of the valence edge, in one made the lowest empty state another band's, and moved the d states' centre up by up to 0.4 eV and the anion's p down by up to 0.6 in the five where those were compared, while another choice of orbitals often changes a share by 10 to 60% of itself."}, "notes": ["Our DFT code projects the states on free atoms' orbitals, made orthogonal by Löwdin's method, and our own script averages over energy, so counts and shares are approximate.", "A shell's centre is the mean energy of the middle 80% of its filled states, over all its element's atoms, and its marks are the means around their 10% and 90% points. Its count includes its share of the bonds, so a formally empty shell has one too.", "What a shell has below the lowest energy that is counted, as in the 2s bands of N, O and F, is left out, so its count can be short.", "Energies are from the valence-band top, and states are counted down to −12 eV, or −17 for K 3p. A shell may have gaps between its marks, so its centre is a mean and needn't be a level. Weight in a distant band can pull a mark far out, and the centre too.", "The U lowers the filled states of the shell that it acts on and raises the empty ones, so these figures depend on its size.", "The shares of the highest filled and the lowest empty state are means over any states that are degenerate with them. Those within 0.3 eV can differ, since a flatter band nearby can outweigh that state.", "The rest of the states lies in shells that aren't named, such as most elements' outer s, or in no orbital, as between the atoms. Most metals' empty p shells aren't projected on, so their neighbours' counts and shares take in part of that weight.", "The empty d shell of Ca is projected on for the shares, and not for the counts.", "The d shell of Ca is wide enough to take in part of the neighbours' states, so its weight in the filled states can be too high.", "The remaining notes are on the crystal's structure and ground state.", "In our tests on five chlorides and bromides, the gap in r²SCAN with a U was up to 1.5 eV too narrow. We have tested no fluoride, whose gap may be several eV too narrow.", "r²SCAN+U can choose the wrong magnetic order, or give one to a crystal that really has none."], "caution": "The crystal's structure or ground state is in some doubt; see the notes after the results.", "values": {"filled_shells": {"K 3p": {"electrons_per_atom": 6.0, "centre_eV": -11.22, "lower_mark_eV": -11.3, "upper_mark_eV": -11.2}, "Ni 3d": {"electrons_per_atom": 8.1, "centre_eV": -1.32, "lower_mark_eV": -4.3, "upper_mark_eV": 0.0}, "F 2p": {"electrons_per_atom": 5.8, "centre_eV": -2.55, "lower_mark_eV": -3.8, "upper_mark_eV": -1.3}}, "shares_within_0.3_eV_of_the_valence_band_top_percent": {"Ni 3d": 70, "F 2p": 28, "Ca 3d": 1, "the rest": 1}, "shares_within_0.3_eV_of_the_conduction_band_bottom_percent": {"Ni 3d": 89, "F 2p": 8, "Ca 3d": 1, "the rest": 2}, "shares_of_the_highest_filled_state_percent": {"Ni 3d": 79, "F 2p": 21}, "shares_of_the_lowest_empty_state_percent": {"Ni 3d": 89, "F 2p": 8, "the rest": 4}}, "structure": {"cell": {"a": 8.407}, "sites": [["K", "8c", 0.25, 0.25, 0.25], ["Ca", "4a", 0, 0, 0], ["Ni", "4b", 0.5, 0.5, 0.5], ["F", "24e", 0.262, 0, 0]], "relaxed_in": "r²SCAN+U (U = 2.4 eV on Ni)", "starting_structure": "a calculated one from the Alexandria database"}, "ground_state": {"method": "r²SCAN+U", "program": "our DFT code", "energy_above_hull_meV_per_atom": 21, "magnetic_order": "antiferromagnetic", "kind_of_order_is_decided_in_this_method": false}, "notes_on_the_results": {"notes": ["The highest energy at which K 3p holds most of the states is −11.11 eV, and the next band begins 6.40 eV above that.", "The remaining notes are on the crystal's structure and ground state.", "The magnetic order is undecided, since the lowest states are too close to rank with confidence.", "The gap depends on the order: in r²SCAN+U and on the same k-points, another state, with a net moment of 2.0 μB per formula unit, has a gap that is 0.11 eV narrower."]}, "run_times": {"this_property": ["Our DFT code, r²SCAN+U single point with density of states, 2 runs (20 atoms, 5×5×5 k-mesh, 11×11×11 k-mesh for the density of states, spin-polarised): 69 s to 2.2 min each on 16 vCPUs (Intel Xeon).", "Of these, the runs added for the analysis of the shells (methods run: r²SCAN+U) used 18 vCPU-minutes.", "Of these, the runs added for the analysis of the band edges (methods run: r²SCAN+U) used 35 vCPU-minutes.", "A calculation may also rest on runs that weren't added for it."]}}